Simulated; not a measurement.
{"formula": "VOF", "space_group": "P2_1", "property": "effective masses", "method": {"name": "r²SCAN+U without spin–orbit coupling or phonons, as the bare bands' conductivity masses, averaged over each edge's carriers at 300 K", "program": "The DFT code and BoltzTraP2 26.3.1"}, "notes": ["A carrier's mass is the harmonic mean over directions.", "The distance to the next band is the least at one k-point, among the states within 0.1 eV of the edge.", "A density-of-states mass is that of one band with both spins which would hold as many carriers.", "The moments are held in their order, which a real crystal may have lost at 300 K. Another order, even of nearly the same energy, can halve or double a heavy mass.", "These masses can depend strongly on the U, and with the same U two codes differed by a quarter in one of our tests. Real carriers in such a crystal may hop as small polarons, which are left out.", "Coordinates of k are in the reciprocal axes of the conventional cell.", "The remaining notes are on the crystal's structure and ground state.", "In our tests on oxides, the gap in r²SCAN with a U missed measured ones by 0.5 eV on average, and was about as often too wide as too narrow.", "r²SCAN+U can choose the wrong magnetic order, or give one to a crystal that really has none."], "caution": "Some of these results are doubtful; see the notes after them.", "values": {"electron_mass_mₑ": 5.1, "electron_masses_by_direction_mₑ": {"at 17° from the normal to the bc plane": 4.1, "along b": 4.6, "at 17° from c": 7.7}, "electron_density_of_states_mass_mₑ": 4.6, "effective_density_of_conduction_states_at_300_K_per_cm3": 2.5e+20, "conduction_bottom_at": "near k = (0.01, 0.19, −0.03)", "distance_to_the_next_conduction_band_of_its_spin_eV": 0.02, "distance_to_the_conduction_bottom_of_the_other_spin_eV": 1.49, "hole_mass_mₑ": 5.4, "hole_masses_by_direction_mₑ": {"at 14° from the normal to the bc plane": 3.7, "at 14° from c": 6.7, "along b": 7.2}, "hole_density_of_states_mass_mₑ": 4.0, "effective_density_of_valence_states_at_300_K_per_cm3": 2e+20, "valence_top_at": "near k = (0.08, 0, −0.24)", "distance_to_the_next_valence_band_of_its_spin_eV": 0.07, "distance_to_the_valence_top_of_the_other_spin_eV": 2.35}, "structure": {"cell": {"a": 4.623, "b": 4.637, "c": 9.231, "beta": 90.21}, "sites": [["V", "2a", 0.211, 0, 0.0835], ["V", "2a", 0.2208, 0.9912, 0.7487], ["V", "2a", 0.2803, 0.0522, 0.4168], ["O", "2a", 0.0555, 0.1975, 0.9158], ["O", "2a", 0.0651, 0.2054, 0.2517], ["O", "2a", 0.435, 0.8427, 0.583], ["F", "2a", 0.0409, 0.2314, 0.5831], ["F", "2a", 0.4417, 0.7894, 0.9167], ["F", "2a", 0.4627, 0.8174, 0.2492]], "relaxed_in": "r²SCAN+U (U = 1 eV on V)", "starting_structure": "a calculated one from the Alexandria database"}, "ground_state": {"method": "r²SCAN+U", "program": "dft", "energy_above_hull_meV_per_atom": 6, "magnetic_order": "ferromagnetic"}, "notes_on_the_results": {"notes": ["HSE06 puts the valence top at zone-boundary point k = (0, 0, 0.5), so the holes' masses may differ from these.", "The gap of these bands, 0.78 eV, is well under HSE06's, 2.26, but HSE06 can overstate the gaps of such compounds, so either may be the nearer.", "The remaining notes are on the crystal's structure and ground state.", "The crystal lies 6 meV per atom above another structure of this formula, one from our own calculations in space group Pmn2_1."], "on_the_method": {"known_error": "We have no test on magnets or on bands as narrow as its electrons' and holes', whose masses depend strongly on the functional and the U, and whose real carriers often hop as small polarons."}}, "run_times": {"this_property": ["r²SCAN+U single point with band energies, 6 runs (18 atoms, 196 k-points, spin-polarised): from 24 s (bands at 38 k-points) to 83 s (bands at 320 k-points) on 16 vCPUs (AMD EPYC), summing to 4.8 min.", "BoltzTraP2, band interpolation and Boltzmann transport (18 atoms, 7 bands, 357 irreducible k-points): 9 s on 4 vCPUs (AMD EPYC).", "Together these used 78 vCPU-minutes."]}}